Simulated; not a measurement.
{"title": "Dissociative adsorption, on bare Cu(110): H₂ dissociates at a bond to H", "sort": "dissociative adsorption", "process": "Steps of this sort occur in chemical vapour and atomic layer deposition. These molecules and this surface are one of many combinations that were calculated for comparison, and need not be a working process.", "equation": "H₂ → H* + H*", "notation": "A star marks what is bound to the surface.", "surface": "bare Cu(110)", "molecules": ["H₂, hydrogen"], "series": [{"series": "on several surfaces: H₂ dissociates at a bond to H", "what_changes": "the surface", "here": "bare Cu(110)"}, {"series": "on bare Cu(110): HY dissociates at a bond to H", "what_changes": "the molecule HY", "here": "H₂"}], "method": {"slab": "The slab was cut from the bulk crystal, with 6 atomic layers. The lowest 2 are held at the bulk's places. The cell has r²SCAN+rVV10's own lattice constants. For this record DFT relaxed all but the 24 held atoms of the slab's 72 (Cu₇₂), in a periodic cell of 10.07 by 10.68 Å at 90° (1.08 nm²) that is 22.5 Å high.", "dft": "Plane-wave PAW DFT in our DFT code, with a cutoff of 510 eV (around which the plane waves fade out), a 4×4 mesh of k-points shifted from Γ by 0.5 and 0.5 of a step, Gaussian smearing of 0.2 eV and a dipole correction. Each gas is one molecule in a box, at the same cutoff. Structures were converged on r²SCAN+rVV10's own forces, to 0.03 eV/Å unless a doubt says otherwise, by our optimiser, in which a learned potential only chooses the next point. Each energy is then a single point with a search for lower electronic states, magnetic ones included. The values in rev-vdW-DF2 and RPBE are such single points on r²SCAN+rVV10's structures, and not those methods' own minima or saddles. RPBE has no dispersion term, so can put a state that dispersion binds, as it does a large adsorbed molecule, far too high.", "search": "Paths were searched with the potential PET-MAD (PET-MAD-S 1.6, learned from r²SCAN without spin), with D3(BJ) added. From 8 choices of reacting atoms it relaxed 213 poses with the bonds half made, tried to climb from 26 of them to saddles, and drove the bonds from 20 other starts, and found 34 paths, repeats included. The choices were of these sorts: over one Cu atom; with the molecule's H brought to a Cu atom bonded to seven Cu, and its H to a Cu atom bonded to seven Cu; with the molecule's H brought to a Cu atom bonded to seven Cu, and its H to a Cu atom bonded to eleven Cu; with the molecule's H brought to a Cu atom bonded to eleven Cu, and its H to a Cu atom bonded to seven Cu; with the molecule's H brought to a Cu atom bonded to eleven Cu, and its H to a Cu atom bonded to eleven Cu. A second learned potential made 146 further searches for saddles and relaxed 200 poses of the adsorbed gas. 10 of the lowest paths were then tried in DFT. The record gives one that runs downhill from the gas if there is one, and otherwise the lowest, preferring those without side reactions. Each saddle has a negative curvature in DFT, and was followed down on both sides. A lower path, or another reaction altogether, may exist. Any barrier between the gas and the path's start wasn't searched for in DFT.", "zero_point_terms": "They are harmonic, from the vibrations of 4 atoms at and around the reacting bonds, with all the others held. Each is for r²SCAN+rVV10's own states, and needn't suit a method whose value is between others.", "warnings": "The optimiser's points go through the program's interface for dynamics, which can warn of a trajectory's energy whenever the search jumps to an unrelated structure. A real change of electronic state at a given structure shows against its single point, and is then listed as a doubt."}, "known_errors": ["This sort of step missed our check against measurements. Against 10 barriers from the gas to the dissociation of H₂, CH₄ and NH₃ on elemental metals, derived from experiments, r²SCAN+rVV10 was off by 0.34 eV on average (55% of their mean size), and too low in 9. Of 24 differences over 0.3 eV between those cases, r²SCAN+rVV10 had the right sign in 24, and was off by 0.26 eV (35%) on average. Most of the references are for a rigid face, where ours relaxes. That of H₂ on Ru is on the way in from the gas, where ours is a later saddle. No precursor was checked.", "In 97 random steps of this kind, searched with one potential, a second search with twice the tries found a path more than 0.1 eV lower, or one with no barrier, in 16, where barriers averaged 0.9 eV. Three slower ones hadn't ended, and neither search can find a mechanism that wasn't among its routes.", "On our structures, mostly of non-metals, VASP's single points repeated 133 of r²SCAN+rVV10's barriers to 0.008 eV on average (1% of their mean size), and 159 reaction energies to 0.012 eV (1%). A finer k-mesh moved such values by under 0.01 eV on average (under 1%), and by 0.17 eV at most.", "Energies are electronic ones, extrapolated to no smearing, with no zero-point, thermal or entropy terms and no spin–orbit coupling. They hold for this slab and coverage, and the slab's size wasn't varied for this case."], "reacting_bonds": {"site_and_mechanism": "with the molecule's H brought to a Cu atom bonded to eleven Cu, and its H to a Cu atom bonded to eleven Cu (as the search began, since a pair that it drew together doesn't meet on the path)", "bonds_to_break": ["H74–H73"], "pairs_that_the_search_drew_together": ["H74–Cu57", "H73–Cu54"]}, "outcome": "One saddle was found on the path.", "values": [{"quantity": "barrier", "definition": "The energy of the saddle less that of the path's start.", "eV": {"r²SCAN+rVV10": 0.45, "rev-vdW-DF2": 0.52, "RPBE": 0.55}, "agreement": "The slab's 2 methods with dispersion span 0.07 eV, or 16% of r²SCAN+rVV10's value.", "zero_point_term_to_add_eV": {"r²SCAN+rVV10": -0.09}}, {"quantity": "saddle's energy from the gas", "definition": "The energy of the saddle less that of the reactants apart. It's negative where the saddle lies below the gas's level.", "eV": {"r²SCAN+rVV10": 0.28, "rev-vdW-DF2": 0.5, "RPBE": 0.74}, "agreement": "The slab's 2 methods with dispersion agree on the sign, and span 0.22 eV, or 79% of r²SCAN+rVV10's value. RPBE, without dispersion, has the same sign as r²SCAN+rVV10.", "zero_point_term_to_add_eV": {"r²SCAN+rVV10": 0.0}}, {"quantity": "reverse barrier", "definition": "The energy of the saddle less that of the path's end.", "eV": {"r²SCAN+rVV10": 0.9, "rev-vdW-DF2": 0.81, "RPBE": 0.82}, "agreement": "The slab's 2 methods with dispersion span 0.09 eV, or 10% of r²SCAN+rVV10's value.", "zero_point_term_to_add_eV": {"r²SCAN+rVV10": -0.07}}, {"quantity": "largest rise", "definition": "Each method's own largest rise from one state to a later one, between the reactants and the products, among the states that it calculated. In r²SCAN+rVV10 it's from the path's start to the saddle.", "eV": {"r²SCAN+rVV10": 0.45, "rev-vdW-DF2": 0.52, "RPBE": 0.74}, "agreement": "The slab's 2 methods with dispersion span 0.07 eV, or 16% of r²SCAN+rVV10's value.", "zero_point_term_to_add_eV": {"r²SCAN+rVV10": -0.09}}, {"quantity": "adsorption energy", "definition": "The energy of the path's start less that of the reactants apart. It's negative where the gas binds, before it reacts. Only places near the reacting sites were searched.", "eV": {"r²SCAN+rVV10": -0.17, "rev-vdW-DF2": -0.02, "RPBE": 0.19}, "agreement": "The slab's 2 methods with dispersion agree on the sign, and span 0.15 eV, or 88% of r²SCAN+rVV10's value. RPBE, without dispersion, has the opposite sign to r²SCAN+rVV10.", "zero_point_term_to_add_eV": {"r²SCAN+rVV10": 0.1}}, {"quantity": "reaction energy", "definition": "The energy of the path's end less that of the reactants apart. It's negative where the step releases energy. The product is the minimum in which this path ends, and may not be the lowest.", "eV": {"r²SCAN+rVV10": -0.62, "rev-vdW-DF2": -0.31, "RPBE": -0.08}, "agreement": "The slab's 2 methods with dispersion agree on the sign, and span 0.31 eV, or 50% of r²SCAN+rVV10's value. RPBE, without dispersion, has the same sign as r²SCAN+rVV10.", "zero_point_term_to_add_eV": {"r²SCAN+rVV10": 0.07}}], "rate_constants": {"about": "log₁₀ of rates in s⁻¹ over one saddle at one site, by harmonic transition-state theory. Each takes its method's energies, and r²SCAN+rVV10's quantum vibrations of the atoms that the zero-point terms cover, with those under 50 cm⁻¹ raised to that. The spread is that of the methods with dispersion. It isn't the whole error, since tunnelling, other paths, anharmonic motion and the other atoms' entropy are left out. None is given where a barrier is too low for the theory, or from a molecule that the method binds by under 3kT. They haven't been checked against measurements, and aren't rates of growth or etching.", "tables": [{"of": "From the gas over the saddle. It's for a free site and an ideal gas at 1 Torr, and holds while adsorbed molecules mostly desorb again. None is given where they would mostly fill the site.", "rates": [{"celsius": 100, "log10_per_second": {"r²SCAN+rVV10": 0.9, "rev-vdW-DF2": -2.0, "RPBE": -5.3}, "spread_in_decades": 2.9}, {"celsius": 200, "log10_per_second": {"r²SCAN+rVV10": 1.6, "rev-vdW-DF2": -0.7, "RPBE": -3.3}, "spread_in_decades": 2.3}, {"celsius": 300, "log10_per_second": {"r²SCAN+rVV10": 2.1, "rev-vdW-DF2": 0.2, "RPBE": -2.0}, "spread_in_decades": 1.9}, {"celsius": 400, "log10_per_second": {"r²SCAN+rVV10": 2.4, "rev-vdW-DF2": 0.8, "RPBE": -1.0}, "spread_in_decades": 1.6}]}, {"of": "Backwards from the path's end over the saddle.", "rates": [{"celsius": 100, "log10_per_second": {"r²SCAN+rVV10": 1.6, "rev-vdW-DF2": 2.8, "RPBE": 2.6}, "spread_in_decades": 1.2}, {"celsius": 200, "log10_per_second": {"r²SCAN+rVV10": 4.1, "rev-vdW-DF2": 5.0, "RPBE": 4.9}, "spread_in_decades": 0.9}, {"celsius": 300, "log10_per_second": {"r²SCAN+rVV10": 5.7, "rev-vdW-DF2": 6.5, "RPBE": 6.4}, "spread_in_decades": 0.8}, {"celsius": 400, "log10_per_second": {"r²SCAN+rVV10": 6.9, "rev-vdW-DF2": 7.5, "RPBE": 7.4}, "spread_in_decades": 0.6}]}]}, "notes": ["A separate search over sites and conformers found no product of this equation alone that lies more than 0.05 eV below this path's."], "states": {"about": "All of these are r²SCAN+rVV10's, unless a key names another method. An atom's number is its place in the cell, and a bonded neighbour is any atom within about 1.3 times the sum of the covalent radii, which at a saddle can be a mere contact. Energies count from the surface before the step, with any arriving gas far away. An imaginary wavenumber is from DFT's curvature along a direction that the optimiser's model gave, so its size is a lower limit. Stiff vibrations are the harmonic ones above 1300 cm⁻¹, of the atoms around the reacting bonds alone. Where a molecule has no bound empty level, its LUMO is a state of its box. A d band's centre is taken from 10 eV below the Fermi level to 5 eV above. The dipole is the whole cell's, and is positive where its positive end is on top.", "in_order": [{"state": "the surface before the step", "is": "a minimum", "bonded_neighbours_Å": {"Cu54": "11 Cu at 2.46 to 2.56", "Cu57": "11 Cu at 2.46 to 2.56"}, "bader_charges_e": {"Cu54": -0.01, "Cu57": -0.01}, "work_function_eV": 4.54, "d_band_centres_from_the_fermi_level_eV": {"Cu54": -2.87, "Cu57": -2.87}, "dipole_e_Å": -0.02}, {"state": "the arriving gas", "is": "a molecule of H₂", "lengths_Å": {"H74–H73": 0.74}, "stiff_vibrations_per_cm": [4432], "bonded_neighbours_Å": {"H73": "H74 0.74", "H74": "H73 0.74"}, "bader_charges_e": {"H73": 0.0, "H74": 0.0}, "homo_lumo_gap_eV": {"r²SCAN+rVV10": 10.91}}, {"state": "the path's start", "is": "a minimum", "energy_eV": -0.17, "lengths_Å": {"H74–H73": 0.8, "H74–Cu57": 3.52, "H73–Cu54": 3.54}, "stiff_vibrations_per_cm": [3557], "bonded_neighbours_Å": {"Cu54": "11 Cu at 2.46 to 2.56", "Cu57": "11 Cu at 2.46 to 2.56", "H73": "H74 0.80, Cu66 1.76", "H74": "H73 0.80, Cu66 1.76"}, "bader_charges_e": {"Cu54": -0.02, "Cu57": -0.02, "H73": -0.01, "H74": -0.01, "sum over the atoms from the gas": -0.01}, "work_function_eV": 4.33, "dipole_e_Å": 0.09, "other_bonds_since_the_reactants": "Cu66–H73 and Cu66–H74 formed"}, {"state": "the saddle", "is": "a saddle", "energy_eV": 0.28, "lengths_Å": {"H74–H73": 1.34, "H74–Cu57": 2.99, "H73–Cu54": 3.37}, "imaginary_wavenumber_per_cm": 1124, "stiff_vibrations_per_cm": [1553, 1789], "bonded_neighbours_Å": {"Cu54": "11 Cu at 2.46 to 2.54", "Cu57": "11 Cu at 2.46 to 2.53", "H73": "Cu66 1.51", "H74": "Cu66 1.56, Cu69 1.84"}, "bader_charges_e": {"Cu54": -0.01, "Cu57": -0.01, "H73": -0.12, "H74": -0.12, "sum over the atoms from the gas": -0.24}, "work_function_eV": 4.55, "dipole_e_Å": -0.05, "other_bonds_since_the_reactants": "Cu66–H73, Cu66–H74 and Cu69–H74 formed"}, {"state": "the path's end", "is": "a minimum", "energy_eV": -0.62, "lengths_Å": {"H74–H73": 2.63, "H74–Cu57": 2.92, "H73–Cu54": 2.92}, "stiff_vibrations_per_cm": [1319, 1361], "bonded_neighbours_Å": {"Cu54": "11 Cu at 2.47 to 2.55", "Cu57": "11 Cu at 2.47 to 2.55", "H73": "Cu63 1.61, Cu66 1.64", "H74": "Cu69 1.61, Cu66 1.64"}, "bader_charges_e": {"Cu54": 0.0, "Cu57": 0.0, "H73": -0.29, "H74": -0.29, "sum over the atoms from the gas": -0.58}, "work_function_eV": 4.7, "dipole_e_Å": -0.14, "other_bonds_since_the_reactants": "Cu63–H73, Cu66–H73, Cu66–H74 and Cu69–H74 formed"}]}, "structures": {"about": "Positions in Å of the reacting groups and the atoms that hold them, with the vacuum along +z. The slab is periodic in its plane, so two bonded atoms may be printed a cell apart. The minima and saddles are r²SCAN+rVV10's.", "the path's start": "Cu54 -1.26 5.34 11.07; Cu57 1.26 5.34 11.07; Cu63 -2.54 7.12 12.20; Cu66 0.00 7.12 12.29; Cu69 2.54 7.12 12.20; H73 -0.38 7.11 14.00; H74 0.41 7.11 14.00", "the saddle": "Cu54 -1.26 5.33 11.05; Cu57 1.27 5.32 11.04; Cu63 -2.48 7.12 12.25; Cu66 -0.01 7.12 12.25; Cu69 2.48 7.12 12.28; H73 -0.28 7.12 13.74; H74 1.02 7.12 13.42", "the path's end": "Cu54 -1.25 5.34 11.06; Cu57 1.25 5.34 11.06; Cu63 -2.48 7.12 12.26; Cu66 0.00 7.12 12.39; Cu69 2.48 7.12 12.26; H73 -1.31 7.12 13.37; H74 1.31 7.12 13.37"}, "run_times": ["search for the step's paths with the learned potential PET-MAD and D3(BJ) (74 atoms): 1,401 s on 16 vCPUs (AMD EPYC).", "first guesses at the step's saddles with the learned potential PET-MAD and D3(BJ) (74 atoms): 143 s on 16 vCPUs (Intel Xeon).", "searches for saddles and their ends with a learned potential, and not DFT, 3 runs (74 atoms): 5 to 37 s each on one shared H100.", "turning groups about their bonds, with no energies: 2 s on 4 vCPUs (Intel Xeon).", "relaxations with a learned potential, and not DFT, 2 runs (74 atoms): 5 to 37 s each on one shared H100.", "checks of the proposed structures with the learned potential PET-MAD and D3(BJ), 2 runs (74 atoms): 12 to 75 s each on 8 vCPUs (AMD EPYC, Intel Xeon).", "r²SCAN+rVV10 relaxation in our DFT code, with the learned potential PET-MAD choosing the steps, 9 runs (72 to 74 atoms): 142 to 833 s each on 16 vCPUs (AMD EPYC, Intel Xeon).", "r²SCAN+rVV10 single point in our DFT code, with a search for lower electronic states, 12 runs (72 to 74 atoms): 550 to 1,705 s each on 16 vCPUs (AMD EPYC, AMD EPYC 9755, Intel Xeon).", "r²SCAN+rVV10 relaxation of a molecule in our DFT code, with the learned potential PET-MAD choosing the steps (2 atoms): 11 s on 8 vCPUs (AMD EPYC).", "r²SCAN+rVV10 single point of a molecule in our DFT code, with a search for lower electronic states (2 atoms): 13 s on 8 vCPUs (AMD EPYC).", "r²SCAN+rVV10 search for saddles and their ends in our DFT code, with the learned potential PET-MAD choosing the steps (74 atoms): 4,281 s on 16 vCPUs (AMD EPYC).", "search for the lowest product with the learned potential PET-MAD and D3(BJ) (74 atoms): 138 s on 16 vCPUs (Intel Xeon).", "rev-vdW-DF2 single point of a molecule in our DFT code, with a search for lower electronic states (2 atoms): 9 s on 8 vCPUs (AMD EPYC).", "RPBE single point of a molecule in our DFT code, with a search for lower electronic states (2 atoms): 5 s on 8 vCPUs (AMD EPYC).", "rev-vdW-DF2 single point in our DFT code, with a search for lower electronic states (72 atoms): 298 s on 16 vCPUs (AMD EPYC).", "RPBE single point in our DFT code, with a search for lower electronic states (72 atoms): 253 s on 16 vCPUs (AMD EPYC).", "rev-vdW-DF2 single points on 3 structures in our DFT code, with a search for lower electronic states (74 atoms): 1,697 s on 16 vCPUs (Intel Xeon).", "RPBE single points on 3 structures in our DFT code, with a search for lower electronic states (74 atoms): 1,769 s on 16 vCPUs (Intel Xeon).", "r²SCAN+rVV10 force constants by finite differences in our DFT code, 4 runs (72 to 74 atoms): 720 to 2,078 s each on 16 vCPUs (AMD EPYC, AMD EPYC 9755, Intel Xeon).", "r²SCAN+rVV10 force constants by finite differences in our DFT code (2 atoms): 19 s on 8 vCPUs (AMD EPYC)."]}